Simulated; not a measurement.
{"subject": "A step of wet etching: the In–N bond of InCl₂(H₂O)–NH₂, attacked in water by H₃PO₄, with 3 further water molecules", "context": "The cluster is a free molecule that stands for one site of InN, with no lattice to hold it. A metal starts with at most four neighbours here, fewer than it has in many solids, and so may react far more easily than its film. Its levels include its uptake of water, which is taken to be fast, so they aren't like for like with a nonmetal's. It can take up only the case's own few waters, which it shares with any second metal, so it may still have too few. The etchant is met in hot phosphoric acid. Clusters and etchants are crossed systematically, so this needn't be a workable etch, and one step's rate isn't a film's etch rate.", "cluster_smiles": "[OH2]->[In:1]([Cl])([Cl])[NH2:2]", "etchant_smiles": "[OH:3]P(O)(O)=O", "numbered_atoms": "1 is the centre, 2 leaves it, and 3 or an atom like it attacks. Protons on N, O, S and halogens are free to move, so the names are of the starting forms.", "total_charge": 0, "method": {"search": "A learned potential (OrbMol-v2), with a correction for the solvent that we fitted to DFT, searched at random for the complexes, intermediates and saddles, with protons passing directly or by way of the other molecules. It kept only paths on which the named etchant breaks the named bond, though a water may bind the centre too, and which leave the cluster's other bonds whole. So an attack by another of the molecules, on another bond or on a capping group may be faster. Most of that search ran on a quicker network that we taught to copy the potential, which then refined the lowest. A second search tried more of the waters on each metal, and other ways of sharing them and their protons, at the minima and saddles of the likelier paths, and a third did so again at those that then seemed to decide the barrier. DFT converged those that seemed clearly lower, and ωB97M-V chose among them. B3LYP-D4 binds each of a metal's ligands about 10 kJ/mol more weakly than ωB97M-V. That, and its liking for H₃O⁺, were then allowed for in choosing those forms, the paths and the side wells. All structures are closed shells, so no path by way of radicals, or of the solid's own electrons and holes, was searched.", "structures_and_vibrations": "B3LYP-D4 in PySCF, in a C-PCM continuum of water with SMD's radii (but at least 2 Å for metals), then converged the lowest candidates, followed each saddle downhill to both its ends by relaxations in short steps, and gave the vibrations, by differences of its forces. Its basis is def2-SVP on H to F, and def2-TZVP on heavier atoms without the main groups' f functions, with diffuse functions on N, chalcogens and halogens. Every structure, vibration and energy here is from DFT or beyond. ", "energies": "Final energies are single points by PySCF, in the def2-TZVPD basis with density fitting, in SMD's continuum of water at 25 °C, with SMD18's radii for Br and I and at least 2 Å for each metal. Elements past Kr have def2's scalar-relativistic core potentials, and there is no other relativity, no spin–orbit coupling and no counterpoise correction. The second continuum is C-PCM, with 1.2 times the van der Waals radii (1.32 Å for H, and at least 2.4 Å for metals) and no surface tensions. The values in a vacuum are on the same structures. There most ions with two or more negative charges don't bind their last electrons, which only the basis holds in. CCSD(T) is a composite estimate of its basis limit in a vacuum, with ωB97M-V's solvation energy added: Hartree–Fock in quadruple zeta, MP2's correlation extrapolated from triple and quadruple zeta (both by PySCF), and Psi4's DLPNO-CCSD(T) less its local MP2 in triple zeta, with its normal cut-offs, but for a tight one on pairs and looser ones on triples. The bases are jun-cc-pV(n+d)Z for H, B to F and Al to Cl, cc-pwCVnZ for the d block, and aug-cc-pwCVnZ less its highest diffuse shell for the heavier p block, with core potentials from Cu on. The d block's outer cores and the heavier p block's d shells are correlated, and other cores are frozen. On 14 small reactions of ours, the local approximation was 0.014 eV (0.6% of their mean size) from canonical CCSD(T) on average, and at most 0.04 eV (3%), and bound every complex a little too weakly.", "charges_and_bond_orders": "Charges, Wiberg's bond orders (both in intrinsic atomic orbitals) and frontier levels are ωB97M-V's in SMD. Atoms are numbered by their lines in that point's own structure, and angles are in degrees.", "free_energies": "A free energy adds to each method's energy the zero-point and thermal terms of a rigid rotor and harmonic oscillator, with Grimme's free-rotor entropy for soft modes, at 1 mol/L. Each state is the lowest arrangement that was found for it, with no symmetry number or entropy of conformers, so values are for one bond. Changes of conformer and of hydrogen bonds, the moves of protons away from an intermediate's centre or within the reactants' and products' complexes, and a metal's uptake of water are all taken to be fast.", "barriers_and_rates": "The barrier is the largest rise in free energy along the path, from the separate reactants, their complex, or any intermediate that is reached before that rise's top. B3LYP-D4, with estimated thermal terms, judges which minima off the path are so reached. But where such a minimum seemed deep enough to raise the barrier, and its way in lay within about 30 kJ/mol of that top, ωB97M-V at 25 °C settles it for all methods. Every method's barrier is along the path that is lowest by ωB97M-V, which needn't be its own lowest. Rates are Eyring's, with no tunnelling or recrossing. The continuum is that of pure water at 25 °C at every temperature, which is a rough stand-in for a hot or concentrated bath, and its own entropy is counted in the energy. Bringing molecules together costs a gas's entropy here, so a barrier from the separate reactants probably grows too fast with temperature, by roughly 15 kJ/mol in 100 K, and these rates give no reliable activation energy."}, "known_errors": "These calculations missed their check against measurements, in every method. On 31 measured rates of molecules in water, ωB97M-V's barriers are 13 kJ/mol (17%) off on average, which is over a hundredfold in rate. It orders 49 of 53 clearly different pairs of molecules' rates rightly, but its differences are about as far off as the measured ones are large. Against 19 etch rates of Si, Ge and their compounds, each taken as one site's barrier, it's 27 kJ/mol (30%) off, and orders only 16 of 21 clear pairs rightly, so it doesn't predict selectivities. Its 22 activation energies are 30 kJ/mol (51%) too low on average. No molecule tested an oxidation, fluoride's attack on Si, or any bond of Si or Ge but Si–O, and nothing tested HfO₂, ZrO₂, a low-k film or any III–V compound but AlN. For metals, ωB97M-V's barriers are 15 kJ/mol (29%) too low on average for eight exchanges on dissolved Al and Ga. Against nine etch rates of metals' oxides they are 44 (54%) too low, and order only 8 of 14 clear pairs rightly. In our own tests, three new searches in place of the one, with an earlier and less thorough way of following them up, moved 102 barriers by 4 kJ/mol (6%) on average, 13 of them by over 10, and by at most 26. Converging and vibrating the structures again in a triple-zeta basis on every atom moved 21 smaller cases' barriers by 1.2 kJ/mol (1.4%) on average, and by at most 4. The forces leave out the grid's response. Adding it, on a finer grid, moved 34 structures' free energies by 0.3 kJ/mol on average (0.4% of a typical barrier), and by at most 3.", "separate_reactants": {"about": "The zero of every level is the cluster alone at 1 mol/L, and the etchant together with its waters at 1 mol/L, each in the continuum. The cluster's form has NH₃(In) and OH(In) in place of the named form's NH₂(In) and OH₂(In), since none was found that is clearly lower by ωB97M-V. Its metal has taken up no more water there, so the other levels include any that it then binds.", "cluster": {"centre": "In2", "centre's_charge": 1.39, "centre's_neighbours": [{"atoms": "In2–N1", "group": "NH₃, which leaves", "length_ang": 2.212, "bond_order": 0.4, "charge": -0.82, "hydrogen_bonds_accepted": 0}, {"atoms": "In2–O3", "group": "OH", "length_ang": 2.044, "bond_order": 0.6, "charge": -0.99, "hydrogen_bonds_accepted": 0, "angle_from_the_leaving_atom": 104}, {"atoms": "In2–Cl4", "group": "Cl", "length_ang": 2.409, "bond_order": 0.71, "charge": -0.52, "hydrogen_bonds_accepted": 0, "angle_from_the_leaving_atom": 106}, {"atoms": "In2–Cl5", "group": "Cl", "length_ang": 2.409, "bond_order": 0.71, "charge": -0.53, "hydrogen_bonds_accepted": 0, "angle_from_the_leaving_atom": 106}], "highest_filled_eV": -10.708, "lowest_empty_eV": 0.014}, "etchant_with_its_waters": {"molecules": "H₃PO₄ + 3 H₂O", "highest_filled_eV": -11.023, "imaginary_modes_counted_as_real_per_cm": ["14i"]}}, "mechanism": "binding first: the metal takes a new group, beside its waters or in place of one, and the bond breaks afterwards", "lowest_path_found": [{"point": "the reactants' complex", "molecules": "InH₉NO₃Cl₂⁺ + H₂PO₄⁻ + H₂O", "free_energy_at_25_C_kJ_per_mol": {"ωB97M-V": -38.4, "PBE0-D3(BJ)": -28.7, "r²SCAN-D4": -43.4, "LC-ωPBE-D3(BJ)": -31.5, "ωB97M-V in C-PCM": -49.1}, "energy_without_thermal_terms_by_ωB97M-V_kJ_per_mol": -118.4, "centre": "In2", "centre's_charge": 1.34, "centre's_neighbours": [{"atoms": "In2–N5", "group": "NH₃, which leaves", "length_ang": 2.257, "bond_order": 0.35, "charge": -0.81, "hydrogen_bonds_accepted": 0}, {"atoms": "In2–O1", "group": "OH₂", "length_ang": 2.249, "bond_order": 0.31, "charge": -0.74, "hydrogen_bonds_accepted": 0, "angle_from_the_leaving_atom": 169}, {"atoms": "In2–Cl3", "group": "Cl", "length_ang": 2.471, "bond_order": 0.64, "charge": -0.57, "hydrogen_bonds_accepted": 0, "angle_from_the_leaving_atom": 95}, {"atoms": "In2–Cl4", "group": "Cl", "length_ang": 2.471, "bond_order": 0.65, "charge": -0.57, "hydrogen_bonds_accepted": 0, "angle_from_the_leaving_atom": 94}, {"atoms": "In2–O11", "group": "OH₂", "length_ang": 2.283, "bond_order": 0.27, "charge": -0.74, "hydrogen_bonds_accepted": 0, "angle_from_the_leaving_atom": 85}, {"atoms": "In2–O12", "group": "OH₂", "length_ang": 2.286, "bond_order": 0.27, "charge": -0.74, "hydrogen_bonds_accepted": 0, "angle_from_the_leaving_atom": 86}]}, {"point": "saddle 1", "what": "Between the two ends of its descents, In2–O8 forms.", "unstable_mode_per_cm": "66i", "that_mode_mostly_changes": ["In2–O8"], "free_energy_at_25_C_kJ_per_mol": {"ωB97M-V": -10.1, "PBE0-D3(BJ)": -6.0, "r²SCAN-D4": -14.9, "LC-ωPBE-D3(BJ)": -6.0, "ωB97M-V in C-PCM": -13.1}, "energy_without_thermal_terms_by_ωB97M-V_kJ_per_mol": -90.2, "centre": "In2", "centre's_charge": 1.34, "centre's_neighbours": [{"atoms": "In2–N5", "group": "NH₃, which leaves", "length_ang": 2.209, "bond_order": 0.4, "charge": -0.82, "hydrogen_bonds_accepted": 0}, {"atoms": "In2–O1", "group": "OH₂", "length_ang": 2.189, "bond_order": 0.35, "charge": -0.74, "hydrogen_bonds_accepted": 0, "angle_from_the_leaving_atom": 141}, {"atoms": "In2–Cl3", "group": "Cl", "length_ang": 2.464, "bond_order": 0.65, "charge": -0.55, "hydrogen_bonds_accepted": 0, "angle_from_the_leaving_atom": 93}, {"atoms": "In2–Cl4", "group": "Cl", "length_ang": 2.413, "bond_order": 0.72, "charge": -0.52, "hydrogen_bonds_accepted": 0, "angle_from_the_leaving_atom": 113}, {"atoms": "In2–O8", "group": "O(P)", "length_ang": 3.25, "bond_order": 0.06, "charge": -1.07, "hydrogen_bonds_accepted": 1, "angle_from_the_leaving_atom": 59}, {"atoms": "In2–O12", "group": "OH₂", "length_ang": 2.263, "bond_order": 0.28, "charge": -0.74, "hydrogen_bonds_accepted": 0, "angle_from_the_leaving_atom": 81}]}, {"point": "intermediate 1", "what": "an intermediate with the bond whole, and a new group other than water on the metal", "molecules": "InH₉PNO₆Cl₂ + 2 H₂O", "free_energy_at_25_C_kJ_per_mol": {"ωB97M-V": -56.8, "PBE0-D3(BJ)": -45.2, "r²SCAN-D4": -59.6, "LC-ωPBE-D3(BJ)": -49.5, "ωB97M-V in C-PCM": -71.0}, "energy_without_thermal_terms_by_ωB97M-V_kJ_per_mol": -133.3, "centre": "In2", "centre's_charge": 1.32, "centre's_neighbours": [{"atoms": "In2–N5", "group": "NH₃, which leaves", "length_ang": 2.255, "bond_order": 0.35, "charge": -0.81, "hydrogen_bonds_accepted": 0}, {"atoms": "In2–O1", "group": "OH₂", "length_ang": 2.253, "bond_order": 0.3, "charge": -0.74, "hydrogen_bonds_accepted": 0, "angle_from_the_leaving_atom": 173}, {"atoms": "In2–Cl3", "group": "Cl", "length_ang": 2.497, "bond_order": 0.6, "charge": -0.56, "hydrogen_bonds_accepted": 1, "angle_from_the_leaving_atom": 95}, {"atoms": "In2–Cl4", "group": "Cl", "length_ang": 2.475, "bond_order": 0.64, "charge": -0.57, "hydrogen_bonds_accepted": 0, "angle_from_the_leaving_atom": 93}, {"atoms": "In2–O8", "group": "O(P)", "length_ang": 2.201, "bond_order": 0.34, "charge": -1.02, "hydrogen_bonds_accepted": 0, "angle_from_the_leaving_atom": 85}, {"atoms": "In2–O12", "group": "OH₂", "length_ang": 2.306, "bond_order": 0.26, "charge": -0.73, "hydrogen_bonds_accepted": 0, "angle_from_the_leaving_atom": 87}]}, {"point": "saddle 2", "what": "Between the two ends of its descents, In2–N5 breaks.", "unstable_mode_per_cm": "146i", "that_mode_mostly_changes": ["In2–N5"], "free_energy_at_25_C_kJ_per_mol": {"ωB97M-V": 11.4, "PBE0-D3(BJ)": 17.7, "r²SCAN-D4": 6.3, "LC-ωPBE-D3(BJ)": 19.2, "ωB97M-V in C-PCM": -1.8}, "energy_without_thermal_terms_by_ωB97M-V_kJ_per_mol": -61.9, "centre": "In2", "centre's_charge": 1.32, "centre's_neighbours": [{"atoms": "In2–N5", "group": "NH₃, which leaves", "length_ang": 3.052, "bond_order": 0.09, "charge": -0.84, "hydrogen_bonds_accepted": 1}, {"atoms": "In2–O1", "group": "OH₂", "length_ang": 2.298, "bond_order": 0.26, "charge": -0.74, "hydrogen_bonds_accepted": 0, "angle_from_the_leaving_atom": 78}, {"atoms": "In2–Cl3", "group": "Cl", "length_ang": 2.443, "bond_order": 0.69, "charge": -0.54, "hydrogen_bonds_accepted": 0, "angle_from_the_leaving_atom": 96}, {"atoms": "In2–Cl4", "group": "Cl", "length_ang": 2.427, "bond_order": 0.7, "charge": -0.52, "hydrogen_bonds_accepted": 0, "angle_from_the_leaving_atom": 80}, {"atoms": "In2–O6", "group": "O(P)", "length_ang": 2.125, "bond_order": 0.41, "charge": -1.01, "hydrogen_bonds_accepted": 0, "angle_from_the_leaving_atom": 160}, {"atoms": "In2–O12", "group": "OH₂", "length_ang": 2.193, "bond_order": 0.32, "charge": -0.74, "hydrogen_bonds_accepted": 0, "angle_from_the_leaving_atom": 61}]}, {"point": "the products' complex", "molecules": "InH₇PO₇Cl₂⁻ + NH₄⁺ + H₂O", "free_energy_at_25_C_kJ_per_mol": {"ωB97M-V": -47.8, "PBE0-D3(BJ)": -39.3, "r²SCAN-D4": -56.3, "LC-ωPBE-D3(BJ)": -45.0, "ωB97M-V in C-PCM": -55.3}, "energy_without_thermal_terms_by_ωB97M-V_kJ_per_mol": -121.7, "centre": "In2", "centre's_charge": 1.33, "centre's_neighbours": [{"atoms": "In2–N5", "group": "NH₄, which leaves", "length_ang": 4.058, "bond_order": 0, "charge": -0.6, "hydrogen_bonds_accepted": 0}, {"atoms": "In2–O1", "group": "OH₂", "length_ang": 2.255, "bond_order": 0.28, "charge": -0.74, "hydrogen_bonds_accepted": 0}, {"atoms": "In2–Cl3", "group": "Cl", "length_ang": 2.486, "bond_order": 0.61, "charge": -0.56, "hydrogen_bonds_accepted": 1}, {"atoms": "In2–Cl4", "group": "Cl", "length_ang": 2.461, "bond_order": 0.66, "charge": -0.56, "hydrogen_bonds_accepted": 0}, {"atoms": "In2–O10", "group": "O(P)", "length_ang": 2.134, "bond_order": 0.41, "charge": -1.04, "hydrogen_bonds_accepted": 0}, {"atoms": "In2–O11", "group": "OH₂", "length_ang": 2.309, "bond_order": 0.25, "charge": -0.72, "hydrogen_bonds_accepted": 0}, {"atoms": "In2–O12", "group": "OH₂", "length_ang": 2.261, "bond_order": 0.28, "charge": -0.75, "hydrogen_bonds_accepted": 0}], "imaginary_modes_counted_as_real_per_cm": ["17i"]}], "barrier": {"at_25_C_kJ_per_mol": {"ωB97M-V": 68.2, "PBE0-D3(BJ)": 62.9, "r²SCAN-D4": 65.9, "LC-ωPBE-D3(BJ)": 68.8, "ωB97M-V in C-PCM": 69.2}, "range_over_the_methods_kJ_per_mol": 6.3, "that_range_as_percent_of_ωB97M-V's_barrier": 9, "by_ωB97M-V_it_runs": "from intermediate 1 to saddle 2", "its_parts_by_ωB97M-V_kJ_per_mol": {"energy_in_a_vacuum": 61.0, "the_continuum": 10.3, "zero_point_energy": -4.2, "thermal_enthalpy": -1.7, "minus_T_times_entropy": 2.8}, "the_same_rise_by_the_structures'_B3LYP-D4_kJ_per_mol": 64.0}, "rates": [{"celsius": 25, "barrier_by_ωB97M-V_kJ_per_mol": 68.2, "log10_of_the_rate_per_second_with_1_mol_per_L_of_etchant": {"ωB97M-V": 0.8, "PBE0-D3(BJ)": 1.8, "r²SCAN-D4": 1.3, "LC-ωPBE-D3(BJ)": 0.7, "ωB97M-V in C-PCM": 0.7}}, {"celsius": 80, "barrier_by_ωB97M-V_kJ_per_mol": 68.7, "log10_of_the_rate_per_second_with_1_mol_per_L_of_etchant": {"ωB97M-V": 2.7, "PBE0-D3(BJ)": 3.5, "r²SCAN-D4": 3.0, "LC-ωPBE-D3(BJ)": 2.6, "ωB97M-V in C-PCM": 2.5}}, {"celsius": 160, "barrier_by_ωB97M-V_kJ_per_mol": 69.7, "log10_of_the_rate_per_second_with_1_mol_per_L_of_etchant": {"ωB97M-V": 4.6, "PBE0-D3(BJ)": 5.2, "r²SCAN-D4": 4.8, "LC-ωPBE-D3(BJ)": 4.5, "ωB97M-V in C-PCM": 4.4}}], "other_minima": [{"point": "intermediate 2", "what": "an intermediate with the bond whole, and a new group other than water on the metal", "molecules": "InH₉PNO₆Cl₂ + 2 H₂O", "free_energy_at_25_C_kJ_per_mol": {"ωB97M-V": -17.5, "PBE0-D3(BJ)": -11.1, "r²SCAN-D4": -21.8, "LC-ωPBE-D3(BJ)": -11.4, "ωB97M-V in C-PCM": -22.3}, "energy_without_thermal_terms_by_ωB97M-V_kJ_per_mol": -97.3, "centre": "In2", "centre's_charge": 1.32, "centre's_neighbours": [{"atoms": "In2–N5", "group": "NH₃, which leaves", "length_ang": 2.232, "bond_order": 0.38, "charge": -0.81, "hydrogen_bonds_accepted": 0}, {"atoms": "In2–O1", "group": "OH₂", "length_ang": 2.279, "bond_order": 0.28, "charge": -0.73, "hydrogen_bonds_accepted": 0, "angle_from_the_leaving_atom": 84}, {"atoms": "In2–Cl3", "group": "Cl", "length_ang": 2.462, "bond_order": 0.66, "charge": -0.56, "hydrogen_bonds_accepted": 0, "angle_from_the_leaving_atom": 94}, {"atoms": "In2–Cl4", "group": "Cl", "length_ang": 2.444, "bond_order": 0.68, "charge": -0.54, "hydrogen_bonds_accepted": 0, "angle_from_the_leaving_atom": 165}, {"atoms": "In2–O8", "group": "OH(P)", "length_ang": 2.423, "bond_order": 0.19, "charge": -0.84, "hydrogen_bonds_accepted": 0, "angle_from_the_leaving_atom": 80}, {"atoms": "In2–O12", "group": "OH₂", "length_ang": 2.254, "bond_order": 0.29, "charge": -0.75, "hydrogen_bonds_accepted": 0, "angle_from_the_leaving_atom": 87}]}], "ways_into_side_wells": [{"from": "the reactants' complex", "to": "intermediate 2", "point": "saddle 3", "what": "Between the two ends of its descents, In2–O8 forms.", "unstable_mode_per_cm": "46i", "that_mode_mostly_changes": ["In2–O8"], "free_energy_at_25_C_kJ_per_mol": {"ωB97M-V": -6.9, "PBE0-D3(BJ)": -5.6, "r²SCAN-D4": -12.8, "LC-ωPBE-D3(BJ)": -4.0, "ωB97M-V in C-PCM": -10.5}, "energy_without_thermal_terms_by_ωB97M-V_kJ_per_mol": -84.4, "centre": "In2", "centre's_charge": 1.33, "centre's_neighbours": [{"atoms": "In2–N5", "group": "NH₃, which leaves", "length_ang": 2.227, "bond_order": 0.4, "charge": -0.81, "hydrogen_bonds_accepted": 0}, {"atoms": "In2–O1", "group": "OH₂", "length_ang": 2.253, "bond_order": 0.3, "charge": -0.74, "hydrogen_bonds_accepted": 0, "angle_from_the_leaving_atom": 86}, {"atoms": "In2–Cl3", "group": "Cl", "length_ang": 2.417, "bond_order": 0.71, "charge": -0.53, "hydrogen_bonds_accepted": 0, "angle_from_the_leaving_atom": 104}, {"atoms": "In2–Cl4", "group": "Cl", "length_ang": 2.438, "bond_order": 0.69, "charge": -0.54, "hydrogen_bonds_accepted": 0, "angle_from_the_leaving_atom": 94}, {"atoms": "In2–O8", "group": "OH(P)", "length_ang": 3.143, "bond_order": 0.06, "charge": -0.87, "hydrogen_bonds_accepted": 0, "angle_from_the_leaving_atom": 80}, {"atoms": "In2–O12", "group": "OH₂", "length_ang": 2.244, "bond_order": 0.31, "charge": -0.73, "hydrogen_bonds_accepted": 0, "angle_from_the_leaving_atom": 155}]}], "net_reaction": {"about": "That bond's reaction with the neutral reagent, between separate molecules in the continuum with no explicit water, each at 1 mol/L but for water, which is pure. The form of [NH2][In](<-[OH2])([Cl])[Cl] that is used has NH₃(In) and OH(In) in place of the named form's NH₂(In) and OH₂(In), since none was found that is clearly lower by ωB97M-V. Against eight measured equilibria, ωB97M-V's net reactions are 28 kJ/mol (109%) too favourable for the four in which HF replaces a borate's OH, and 6 (47%) off on average for the rest.", "smiles": "O=P(O)(O)O + [NH2][In](<-[OH2])([Cl])[Cl] >> N + O=P(O)(O)[O][In](<-[OH2])([Cl])[Cl]", "free_energy_at_25_C_kJ_per_mol": {"ωB97M-V": 3.3, "PBE0-D3(BJ)": 4.7, "r²SCAN-D4": 4.3, "LC-ωPBE-D3(BJ)": 5.4, "CCSD(T)": 2.8, "ωB97M-V in C-PCM": 6.8}, "energy_without_thermal_terms_by_ωB97M-V_kJ_per_mol": -8.7}, "other_saddles_or_held_points": {"about": "These are the structures' own B3LYP-D4 energies, with no thermal terms, above the reactants' complex. None is on the paths above.", "list": [{"between": ["the products' complex", "intermediate 2"], "is_a_saddle": true, "energy_kJ_per_mol": 81.2, "changing_bonds_ang": ["In–N 3.01"]}]}, "starts_in_the_search": 10286, "series": ["InCl₂(H₂O) bound to an element of group V, in which what changes is the group that leaves", "InCl₂(H₂O)–NH₂ with each etchant"], "structures_ang": {"the separate cluster": ["N 1.409 0.101 0.429", "In -0.734 -0.226 -0.012", "O -1.069 0.912 -1.676", "Cl -1.932 0.441 1.968", "Cl -0.976 -2.603 -0.320", "H 1.717 -0.446 1.240", "H 1.602 1.088 0.631", "H 1.998 -0.170 -0.366", "H -2.014 0.902 -1.893"], "the reactants' complex": ["O -1.270 0.051 -1.374", "In -1.386 -1.455 0.293", "Cl -1.210 -3.367 -1.263", "Cl -3.839 -1.216 0.484", "N -1.198 -2.715 2.155", "O -0.204 2.190 -0.019", "P 1.286 2.212 -0.227", "O 1.965 0.916 -0.572", "O 1.685 3.226 -1.400", "O 1.889 2.839 1.119", "O 0.892 -1.338 0.367", "O -1.083 0.342 1.673", "O 0.952 -0.310 -2.841", "H 1.007 0.260 -3.622", "H -1.001 0.921 -0.984", "H -1.422 -2.179 2.999", "H -0.246 -3.076 2.269", "H -1.829 -3.521 2.129", "H 2.861 2.874 1.148", "H 1.279 4.107 -1.326", "H 1.312 -2.044 -0.150", "H 1.291 -0.484 0.029", "H -0.764 1.127 1.142", "H -1.896 0.628 2.119", "H 1.454 0.164 -2.137", "H -0.528 -0.153 -2.011"], "saddle 1": ["O 1.336 0.637 -1.273", "In 0.910 -1.508 -1.173", "Cl -0.543 -1.259 -3.148", "Cl 2.933 -2.532 -2.000", "N -0.463 -2.950 -0.216", "O 0.037 0.389 2.113", "P -1.314 0.541 1.449", "O -1.715 -0.512 0.464", "O -1.437 1.989 0.782", "O -2.347 0.647 2.676", "O 2.069 1.805 0.991", "O 1.645 -1.325 0.959", "O -0.963 1.930 -1.873", "H 1.660 1.071 -0.425", "H 0.545 1.166 -1.557", "H -0.006 -3.544 0.481", "H -0.957 -3.552 -0.879", "H -1.146 -2.337 0.257", "H -3.276 0.728 2.401", "H -1.299 1.989 -0.203", "H 1.914 2.761 0.952", "H 1.319 1.436 1.520", "H 1.027 -0.707 1.465", "H 2.522 -0.912 1.016", "H -1.481 1.293 -2.395", "H -0.971 2.757 -2.382"], "intermediate 1": ["O 1.290 0.774 -1.212", "In 0.377 -1.263 -0.911", "Cl -1.011 -0.964 -2.964", "Cl 2.370 -2.360 -1.886", "N -0.575 -3.223 -0.329", "O 0.083 0.749 2.235", "P -1.160 0.732 1.391", "O -1.200 -0.338 0.314", "O -1.445 2.141 0.727", "O -2.377 0.527 2.403", "O 2.204 1.969 1.000", "O 1.462 -1.303 1.124", "O -1.008 2.124 -1.891", "H 1.700 1.179 -0.394", "H 0.596 1.414 -1.497", "H -0.138 -3.612 0.512", "H -0.491 -3.927 -1.069", "H -1.572 -3.105 -0.127", "H -3.257 0.537 1.989", "H -1.325 2.166 -0.267", "H 3.029 1.614 1.363", "H 1.489 1.606 1.575", "H 1.072 -0.582 1.685", "H 2.411 -1.109 1.061", "H -1.365 1.354 -2.377", "H -1.160 2.899 -2.454"], "saddle 2": ["O 0.457 0.945 1.668", "In 0.091 -1.255 1.115", "Cl -0.610 -3.504 0.466", "Cl 0.910 -1.764 3.343", "N -2.413 -0.607 2.734", "O 1.629 -1.058 -0.338", "P 2.232 0.142 -1.071", "O 1.722 1.477 -0.607", "O 3.809 0.143 -0.865", "O 2.069 -0.075 -2.621", "O -0.413 -0.030 -3.381", "O -1.632 -0.381 0.079", "O -0.913 1.747 -1.334", "H 0.975 1.326 0.905", "H 1.023 1.034 2.452", "H -2.438 -1.551 3.128", "H -1.938 -0.015 3.419", "H -3.386 -0.288 2.702", "H 1.102 -0.108 -2.943", "H 4.257 -0.694 -1.076", "H -0.878 -0.857 -3.175", "H -0.759 0.629 -2.733", "H -2.172 -0.232 0.897", "H -1.447 0.496 -0.366", "H 0.037 1.849 -1.088", "H -1.313 2.629 -1.309"], "the products' complex": ["O -1.611 -0.754 -0.265", "In -0.869 0.566 1.406", "Cl -1.937 2.463 0.206", "Cl -0.463 1.623 3.592", "N 0.070 1.557 -2.416", "O 2.014 -0.146 -1.495", "P 2.135 -0.012 0.019", "O 2.159 -1.321 0.780", "O 3.556 0.689 0.353", "O 1.048 0.953 0.550", "O -2.895 -0.141 2.258", "O -0.061 -1.431 2.092", "O 0.041 -1.921 -1.947", "H 0.850 -1.352 -1.847", "H -0.954 -1.212 -0.880", "H 0.848 0.922 -2.078", "H -0.479 1.899 -1.610", "H 0.463 2.360 -2.920", "H -0.551 1.039 -3.046", "H 3.713 1.505 -0.151", "H -2.936 -0.170 3.229", "H -3.146 -1.032 1.958", "H 0.856 -1.499 1.653", "H 0.089 -1.476 3.050", "H 0.306 -2.803 -1.645", "H -2.248 -0.306 -0.845"], "intermediate 2": ["O 0.340 -1.009 2.413", "In 0.445 1.092 1.536", "Cl 2.069 1.950 3.175", "Cl -1.652 1.739 2.613", "N 2.006 0.199 0.215", "O -0.789 2.096 -1.859", "P -1.207 0.658 -1.778", "O -0.959 0.220 -0.236", "O -2.795 0.517 -1.970", "O -0.593 -0.348 -2.697", "O -0.856 -2.317 0.413", "O 0.543 2.909 0.206", "O 0.997 -2.157 -1.479", "H -0.137 -1.627 1.797", "H -0.122 -1.061 3.266", "H 2.303 0.874 -0.496", "H 1.693 -0.646 -0.284", "H 2.839 -0.054 0.754", "H 0.461 -1.539 -2.041", "H -3.314 1.165 -1.462", "H -1.557 -2.985 0.365", "H -1.093 -0.758 -0.045", "H 0.155 3.710 0.595", "H 0.017 2.708 -0.635", "H -0.183 -2.528 -0.286", "H 1.387 -2.808 -2.080"], "saddle 3": ["O 1.858 0.543 0.017", "In 0.718 1.392 1.765", "Cl 2.631 2.271 2.954", "Cl -1.292 2.131 2.931", "N 0.544 -0.711 2.475", "O -1.196 2.315 -1.623", "P -1.105 0.818 -1.652", "O -1.496 0.318 -0.190", "O -2.251 0.302 -2.647", "O 0.224 0.203 -2.038", "O -0.935 -2.185 0.375", "O 0.435 3.068 0.300", "O 0.598 -2.483 -1.821", "H 1.293 0.384 -0.802", "H 2.319 -0.292 0.199", "H 1.468 -1.141 2.583", "H 0.007 -1.293 1.812", "H 0.077 -0.757 3.385", "H 0.472 -1.520 -2.014", "H -2.200 -0.646 -2.858", "H -1.684 -2.797 0.436", "H -1.333 -0.658 0.002", "H -0.218 2.850 -0.444", "H 1.266 3.297 -0.149", "H -0.407 -2.460 -0.420", "H 0.208 -2.949 -2.576"]}, "run_times": ["search by a learned potential (OrbMol-v2) plus a model of solvation (26 atoms): 1,058 s on 32 vCPUs (AMD EPYC).", "convergence of saddles, with the descents to their ends, by B3LYP-D4 in C-PCM water, in PySCF, 4 runs (26 atoms): 799 to 1,009 s each on 16 vCPUs (AMD EPYC).", "relaxation of the lowest candidates by B3LYP-D4 in C-PCM water, in PySCF, 5 runs (26 atoms): 51 to 834 s each on 16 vCPUs (AMD EPYC, Intel Xeon).", "search by a learned potential (OrbMol-v2) plus a model of solvation, 7 runs (9 to 26 atoms): 28 to 1,586 s each on 16 vCPUs (AMD EPYC, Intel Xeon).", "vibrations by B3LYP-D4 in C-PCM water, in PySCF, 7 runs (26 atoms): 584 to 1,140 s each on 32 vCPUs (AMD EPYC, Intel Xeon).", "def2-TZVPD single points in PySCF, in four functionals in SMD water, and in ωB97M-V also in C-PCM and a vacuum, 8 runs (26 atoms): 581 to 856 s each on 8 vCPUs (AMD EPYC, Intel Xeon).", "search by a learned potential (OrbMol-v2) plus a model of solvation, 3 runs (4 to 9 atoms): 14 to 190 s each on 4 vCPUs (AMD EPYC).", "relaxation of the lowest candidates by B3LYP-D4 in C-PCM water, in PySCF, 5 runs (4 to 17 atoms): 19 to 276 s each on 4 vCPUs (AMD EPYC, Intel Xeon).", "vibrations by B3LYP-D4 in C-PCM water, in PySCF, 3 runs (4 to 9 atoms): 12 to 158 s each on 4 vCPUs (AMD EPYC).", "vibrations by B3LYP-D4 in C-PCM water, in PySCF, 3 runs (13 to 17 atoms): 212 to 220 s each on 16 vCPUs (AMD EPYC).", "def2-TZVPD single points in PySCF, in four functionals in SMD water, and in ωB97M-V also in C-PCM and a vacuum, 6 runs (4 to 17 atoms): 14 to 321 s each on 4 vCPUs (AMD EPYC, Intel Xeon).", "relaxation of the lowest candidates by B3LYP-D4 in C-PCM water, in PySCF (13 atoms): 260 s on 8 vCPUs (AMD EPYC)."]}